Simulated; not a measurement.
{"formula": "NbRhSi", "space_group": "Pnma", "property": "electric field gradients and quadrupole couplings", "method": {"name": "r²SCAN", "program": "dft", "known_error": "In our tests on 74 crystals, 83 quadrupole couplings of various elements lay typically 10% from the measured ones, and within 25% four times in five, though small ones can be far off."}, "notes": ["The gradients are for atoms at rest. Vzz is the tensor's principal value of largest size. A coupling is the size of eQVzz/h, for the isotope's tabulated quadrupole moment Q (Stone, IAEA, INDC(NDS)-0833, 2021)."], "caution": "Some of these results are doubtful; see the notes after them.", "values": {"sites": {"Nb": {"Vzz_1e21_V_per_m2": -4.82, "asymmetry": 0.25, "Vzz_axis": "towards a neighbouring Rh", "isotope": "93Nb", "quadrupole_coupling_size_MHz": 37.3, "highest_NQR_line_MHz": 6.19}, "Rh": {"Vzz_1e21_V_per_m2": 1.39, "asymmetry": 0.16}, "Si": {"Vzz_1e21_V_per_m2": -0.76, "asymmetry": 0.65}}}, "structure": {"cell": {"a": 6.413, "b": 3.747, "c": 7.306}, "sites": [["Nb", "4c", 0.025, 0.25, 0.1736], ["Rh", "4c", 0.1445, 0.25, 0.563], ["Si", "4c", 0.2693, 0.25, 0.876]], "relaxed_in": "r²SCAN", "starting_structure": "a measured one from the Crystallography Open Database"}, "ground_state": {"method": "r²SCAN", "program": "dft", "energy_above_hull_meV_per_atom": 0, "magnetic_order": "none"}, "notes_on_the_results": {"notes": ["By Löwdin's projections, Nb's d orbitals hold 4.29 electrons, and dxy + dx²−y² − (dxz + dyz)/2 − dz² is −0.10, with z along the axis of Vzz. These counts move charge from anions to cations, so they compare only between sites with like neighbours, and to about 0.03 electron. A positive imbalance makes Vzz more positive, but uneven p orbitals, which aren't counted, often outweigh it.", "At Rh and Si, a coarser mesh of k-points may change the gradient by up to a quarter, or by 0.04 × 10²¹ V/m² where it is small."]}, "run_times": {"this_property": ["r²SCAN single point with electric field gradients (12 atoms, 1,008 k-points): 12 s on 16 vCPUs (AMD EPYC).", "r²SCAN single point with electric field gradients (12 atoms, 500 k-points): 12 s on 4 vCPUs (AMD EPYC).", "r²SCAN single point (12 atoms, 500 k-points): 20 s on 4 vCPUs (AMD EPYC).", "Together these used 5.3 vCPU-minutes."]}}